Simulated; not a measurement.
{"formula": "Ca3AlN3", "space_group": "P2_1/c", "property": "point defect", "of": {"defect": "Al on Ca's site", "site": ["Ca", "4e", 0.3529, 0.7175, 0.8047]}, "method": {"name": "DD-RSH-CAM supercell at one k-point, with the atoms held where r²SCAN left them after a search in PBEsol, and corrected for its size", "program": "VASP 6.6.1, with our DFT code for the band gap and the permittivities, and pydefect 0.10.1 for the correction"}, "notes": ["Only the nearest neighbours are listed, so longer bonds may be left out.", "The remaining notes are on the crystal's structure and ground state.", "The gap in r²SCAN is typically 20 to 30% too narrow, by our tests."], "caution": "Some of these results are doubtful; see the notes after them.", "structure": {"cell": {"a": 6.854, "b": 6.099, "c": 9.761, "beta": 93.83}, "sites": [["Ca", "4e", 0.076, 0.1419, 0.1495], ["Ca", "4e", 0.3529, 0.7175, 0.8047], ["Ca", "4e", 0.3729, 0.2069, 0.9238], ["Al", "4e", 0.1601, 0.5904, 0.0601], ["N", "4e", 0.1033, 0.0389, 0.3823], ["N", "4e", 0.2585, 0.6242, 0.5288], ["N", "4e", 0.3397, 0.0685, 0.6762]], "relaxed_in": "r²SCAN", "starting_structure": "a calculated one from the Materials Project"}, "values": {"host_band_gap_eV": 4.04, "stable_charges": null, "transition_levels": [{"charges": "+1/-1", "above_valence_band_eV": null, "below_conduction_band_eV": null}]}, "ground_state": {"method": "r²SCAN", "program": "our DFT code", "energy_above_hull_meV_per_atom": 0, "magnetic_order": "none"}, "notes_on_the_results": {"notes": ["Charges from +1 to −1 were calculated, in a supercell of 112 atoms whose images lie 12.2 Å apart. There, at one mean-value k-point, away from Γ, VASP relaxed 13 defect structures with PBEsol, and then, with r²SCAN, the best at each charge that the defect held. A relaxation stops, often at its first step in the second functional, once it is predicted to gain under 4 meV more in the first or 8 meV in the second, and that gain is counted. One that runs out of steps may have up to 50 meV left. The size correction (after Kumagai and Oba) uses a static permittivity of 15 to 22 by axis. Of three sites it is on the one that is lowest at a charge of +1, by 0.45 and 0.71 eV in PBEsol. Its other charges were started only there, and on another site its levels may differ.", "VASP then ran DD-RSH-CAM on two of the defect's structures and on the perfect cell, with the atoms held. Those are the states that were stable in r²SCAN or might become so, and the hybrid hasn't tested any other charge. The valence-band top is the perfect cell's highest level, moved by r²SCAN's step from its k-point to the true top, and the gap of 4.0 eV is DD-RSH-CAM's by our DFT code. DD-RSH-CAM's share of exact exchange falls from 100% at short range to 19% at long range, which is the inverse of the crystal's electronic permittivity, and is half way between at 0.4 Å.", "As the Fermi level rises through the gap, the defect's charge seems to go from +1 to −1. (+1/−1) isn't settled: at a charge of 0, the search for a trapped electron found only one that has at most a quarter of its orbital on any one atom, and whose depth this method can't give. Such a carrier can still be a small polaron that one atom shares with its neighbours. By r²SCAN or r²SCAN+rVV10, with the self-interaction taken out, most that we examined had over two thirds of their orbital on seven atoms. Whatever that state's energy, the charges +1 and −1 cross 3.40 eV above the valence-band top and 0.63 eV below the conduction-band bottom, so the donor level is at least that deep. The charge of −1 may not be stable at all, since the state at a charge of 0 may lie lower.", "Counting from the valence-band top, the study from r²SCAN's energies, in HSE06's gap of 3.6 eV, has (+1/−1) unsettled at 3.09 eV.", "At a charge of +1, it has 4 N at 1.92 to 2.07 Å, where Ca had 5 N at 2.29 to 2.79 Å (of which 1 N is now 3.47 Å away), and lies 0.5 Å off the site, and one N atom has moved 0.8 Å towards the defect's site. At a charge of −1, it has 3 N at 1.95 to 2.06 Å, where Ca had 5 N at 2.29 to 2.79 Å (of which 2 N are now 3.43 to 3.50 Å away), and lies 0.6 Å off the site."], "on_the_method": {"known_error": "This sort of defect wasn't checked systematically, but donors' levels deeper than 0.1 eV were 0.4 eV from measured ones on average, and anion vacancies' 0.2 eV."}}, "run_times": {"this_property": ["Our DFT code, r²SCAN DFPT permittivity and Born charges with their ground state (28 atoms, 24 k-points, further k-points of its own for the field's response): 89 s on 4 vCPUs (Intel Xeon Platinum 8488C).", "Our DFT code, RPA@r²SCAN dielectric matrix at one q-point with its ground state (28 atoms, 2 k-points, 1,698 empty bands, 150 eV screening cutoff): 44 s on 16 vCPUs (AMD EPYC).", "Our DFT code, DD-RSH-CAM single point (28 atoms, 18 k-points): 84 s on 16 vCPUs (AMD EPYC).", "Our DFT code, DD-RSH-CAM's screened stand-in single point with band energies (28 atoms, 18 k-points, bands at 6 k-points): 3.4 min on 16 vCPUs (AMD EPYC).", "Our DFT code, r²SCAN single point (28 atoms, 24 k-points): 16 s on 4 vCPUs (AMD EPYC).", "Our DFT code, HSE06 single point with band energies (28 atoms, 18 k-points, bands at 6 k-points): 2.1 min on 16 vCPUs (AMD EPYC).", "Our DFT code, r²SCAN single point with band energies (28 atoms, 48 k-points, bands at 4 k-points): 11 s on 16 vCPUs (AMD EPYC).", "Our DFT code, r²SCAN DFPT Γ-point phonons, permittivity and Born charges with their ground state (28 atoms, 24 k-points, further k-points of its own for the field's response): 81 s on 16 vCPUs (AMD EPYC).", "pydefect, finite-size charge corrections, 22 runs: 2 to 4 s each on 4 vCPUs, summing to 58 s.", "Its runs, timed or not, include those on the perfect crystal, and the semilocal search for the defect's structures."]}}